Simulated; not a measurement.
{"formula": "PtSe2", "space_group": "R-3m", "property": "one free layer's structure and bands, and the energy to peel it off the crystal", "method": {"name": "r²SCAN+rVV10, with HSE06 for the gap that is marked so", "program": "dft", "known_error": "In our tests its exfoliation energies lay within the wide scatter of measurements for three crystals and 35% under the one measurement for a fourth, the gaps of 11 monolayers were on average a fifth narrower than tunnelling spectra give on a substrate (which itself narrows them), and the ionisation energies of three dichalcogenides were within 0.15 eV of the usual values on a substrate, so that with the narrow gaps their affinities came out 0.4 to 0.6 eV too large, while wide-gap BN's ionisation energy was 1.5 eV too small. Those tests were all without HSE06."}, "notes": ["Here k is in the reciprocal vectors of the layer's cell.", "The layer's other figures leave out spin–orbit coupling.", "The shortest contact between the crystal's layers is Se–Se.", "The layer was relaxed with about 14 Å of vacuum between its images, keeping its symmetry, and wasn't tested for distortions or unstable vibrations. Its cell is converged to about 0.3% by its stress, with any steps made between relaxations in fixed cells.", "The space group and the ground state are the bulk crystal's, as are the sizes of the errors in the later notes, though their warnings about the method hold for the layer too."], "caution": "Some of these results are doubtful; see the notes after them.", "values": {"exfoliation_energy_meV_per_Å2": 20.1, "exfoliation_energy_meV_per_atom": 79, "exfoliation_energy_from_a_better_stacking_meV_per_Å2": 22.1, "layer_band_gap_eV": 1.57, "layer_gap_is_direct": false, "layer_least_direct_gap_eV": 1.8, "layer_valence_top_at": "a point near k = (0.06, 0.03)", "layer_conduction_bottom_at": "a point 0.5 of the way from Γ to M", "layer_band_gap_hse06_eV": 1.93, "layer_band_gap_with_spin_orbit_eV": 1.39, "layer_ionisation_energy_eV": 5.96, "layer_electron_affinity_eV": 4.39, "layer_magnetic_order": "none", "layer_thickness_between_outermost_nuclei_Å": 2.65, "layer_strain_when_freed_percent": -0.2, "layer_spacing_in_the_crystal_Å": 5.76, "shortest_contact_between_layers_Å": 3.77}, "structure": {"free_layer": {"layer_group_in_its_standard_setting": "p-3m1", "cell": {"a": 3.685, "b": 3.685, "gamma": 120.0}, "columns": ["element", "x", "y", "height_Å"], "atoms": [["Pt", 0.0, 0.0, 0.0], ["Se", 0.3333, 0.6667, -1.325], ["Se", 0.6667, 0.3333, 1.325]], "relaxed_in": "r²SCAN+rVV10"}, "bulk_crystal": {"cell": {"a": 3.692, "c": 17.276}, "sites": [["Pt", "3a", 0, 0, 0], ["Se", "6c", 0, 0, 0.2568]], "relaxed_in": "r²SCAN+rVV10", "starting_structure": "a calculated one from the Open Quantum Materials Database"}}, "ground_state": {"method": "r²SCAN+rVV10", "program": "dft", "energy_above_hull_meV_per_atom": 10, "magnetic_order": "none"}, "notes_on_the_results": {"notes": ["By an estimate from runs of rigid layers, the crystal would gain 2.0 meV/Å² by sliding its layers to another stacking.", "Where the edges lie is less sure than the gap, since other valleys may come close.", "In HSE06, by the DFT code, at the same positions and without spin–orbit coupling, the layer's gap is 1.93 eV, indirect by 0.34 eV. The crystal's gap in HSE06 is 0.79 eV.", "In the DFT code's r²SCAN+rVV10, the layer's gap is 1.39 eV with spin–orbit coupling and 1.57 eV without.", "The remaining notes are on the crystal's structure and ground state.", "The crystal lies 10 meV per atom above another structure of this formula, a measured one (COD 1539198) in space group P-3m1.", "In r²SCAN+rVV10, a gap as narrow as this crystal's is often half the real one, or less."]}, "run_times": {"this_property": ["r²SCAN+rVV10 single point, 8 runs (3 atoms): from 3 s (36 k-points, cell with vacuum) to 10 s (81 k-points, cell with vacuum) on 4 vCPUs, summing to 54 s.", "r²SCAN+rVV10 relaxation in a fixed cell, 3 runs (3 atoms, 81 k-points, cell with vacuum): from 5 s (3 steps) to 12 s (4 steps) on 4 vCPUs, summing to 28 s.", "r²SCAN+rVV10 single point with band energies, 12 runs (3 atoms, 36 k-points, cell with vacuum): from 5 s (bands at 26 k-points) to 12 s (bands at 48 k-points) on 4 vCPUs, summing to 89 s.", "HSE06 single point with band energies, 2 runs (3 atoms): 10 s (72 k-points, bands at 6 k-points, cell with vacuum) and 14 s (256 k-points, bands at 3 k-points) on 16 vCPUs (AMD EPYC).", "HSE06 single point (3 atoms, 256 k-points): 15 s on 16 vCPUs (AMD EPYC).", "r²SCAN+rVV10+SOC single point with band energies (3 atoms, 36 k-points, bands at 15 k-points, cell with vacuum): 9 s on 4 vCPUs (AMD EPYC).", "r²SCAN+rVV10+SOC single point with band energies (3 atoms, 36 k-points, with a search for the band edges over many further k-points, cell with vacuum): 6 s on 16 vCPUs (AMD EPYC).", "Together these used 24 vCPU-minutes."]}}